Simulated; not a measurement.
{"formula": "Zr2MoFe3", "space_group": "R-3m", "property": "orbital make-up of the electronic states", "method": {"name": "r²SCAN, with Löwdin's projections of the states", "program": "our DFT code", "known_error": "In our tests on 61 crystals, our DFT code and VASP agreed within 0.05 eV on a centre and 1 point on a share nine times in ten, but another choice of orbitals often changes a share by 10 to 60% of itself, and typically moves a centre by 0.1 eV, or by 0.3 for an early metal's d and 0.7 for a metal's p."}, "notes": ["Our DFT code projects the states on free atoms' orbitals, made orthogonal by Löwdin's method, and our own script averages over energy, so counts and shares are approximate.", "A shell's centre is the mean energy of the middle 80% of its filled states, over all its element's atoms, and its marks are the means around their 10% and 90% points. Its count includes its share of the bonds, so a formally empty shell has one too.", "Energies are from the Fermi level, and states are counted down to −12 eV, or −17 for Zr 4d and Mo 4d. A shell may have gaps between its marks, so its centre is a mean and needn't be a level. Weight in a distant band can pull a mark far out, and the centre too.", "Densities of states are of both spins, and are converged to about 5%, except beside narrow peaks and in dips. Those at the Fermi level are averaged over about 0.1 eV, so beside a steep edge they take in its tail.", "The rest of the states lies in shells that aren't named, such as most elements' outer s, or in no orbital, as between the atoms. Most metals' empty p shells aren't projected on, so their neighbours' counts and shares take in part of that weight.", "The remaining notes are on the crystal's structure and ground state.", "r²SCAN puts the magnetic metals Cr, Fe and Co too low in energy beside many of their compounds, so one that has been made can seem unstable, most of all where that element is among its competing phases.", "r²SCAN can give a metal moments that are too large, or that the real one lacks, and can choose the wrong order."], "structure": {"cell": {"a": 5.092, "c": 12.572}, "sites": [["Zr", "6c", 0, 0, 0.3759], ["Mo", "3a", 0, 0, 0], ["Fe", "9d", 0.5, 0, 0.5]], "relaxed_in": "r²SCAN", "starting_structure": "a calculated one from the Alexandria database"}, "values": {"filled_shells": {"Zr 4d": {"electrons_per_atom": 3.2, "centre_eV": -2.01, "lower_mark_eV": -4.2, "upper_mark_eV": -0.4}, "Mo 4d": {"electrons_per_atom": 5.5, "centre_eV": -2.36, "lower_mark_eV": -4.3, "upper_mark_eV": -0.8}, "Fe 3d": {"electrons_per_atom": 6.7, "centre_eV": -2.68, "lower_mark_eV": -4.2, "upper_mark_eV": -1.0}}, "states_at_the_fermi_level_per_eV_per_atom": 0.76, "mean_states_per_eV_per_atom_in_ranges_from_the_fermi_level": {"−1.5 to 0 eV": 1.07, "−0.3 to 0 eV": 0.58, "0 to 0.3 eV": 0.79, "0 to 1.5 eV": 1.07}, "shares_at_the_fermi_level_percent": {"Zr 4d": 38, "Fe 3d": 32, "Mo 4d": 14, "the rest": 17}, "states_at_the_fermi_level_per_eV_per_atom_of_its_element": {"Zr 4d": 0.86, "Mo 4d": 0.63, "Fe 3d": 0.49}}, "ground_state": {"method": "r²SCAN", "program": "our DFT code", "energy_above_hull_meV_per_atom": 64, "magnetic_order": "antiferromagnetic"}, "notes_on_the_results": {"notes": ["Within 1.5 eV of the Fermi level the density of states, per eV and atom and averaged over about 0.1 eV, is highest (1.89) at −1.25 eV. Within 1.5 eV of the Fermi level it is lowest (0.43) at −0.30 eV."]}, "run_times": {"this_property": ["Our DFT code, r²SCAN single point with density of states (12 atoms, 8×8×8 k-mesh, 15×15×15 k-mesh for the density of states, spin-polarised): 49 s on 16 vCPUs (AMD EPYC)."]}}